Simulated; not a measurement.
{"property": "core-level binding energies and their shifts (XPS)", "surface": "α-cristobalite SiO₂(101) with 2.4 OSiMe₃ and 2.4 OH per nm²", "species": "pyridine (pyridine), adsorbed whole. No atom of it is within bonding distance of the surface. It accepts 1 hydrogen bond.", "structure_from": "r²SCAN+rVV10 in our DFT code relaxed it, after a search with a learned potential. It's the lowest structure found in which the adsorbate stays whole, and its reactions, which may lead lower, weren't searched for. In that functional it lies at -0.79 eV from the clean slab and the free adsorbate.", "series": ["Core levels after adsorption of aromatic rings on α-cristobalite SiO₂(101) with 2.4 OSiMe₃ and 2.4 OH per nm², changing the ring", "Core levels after adsorption of pyridine on the metals, nitrides and oxides that meet in selective deposition, changing the surface", "Core levels after adsorption of pyridine on α-cristobalite SiO₂(101), changing how the surface is ended"], "slab": "The slab was cut from the bulk crystal, with two sheets of tetrahedra. Its lowest layers are held at the bulk's places, and their cut bonds are capped with H. Its top was annealed with the learned potential PET-MAD-S 1.6, and r²SCAN+rVV10 then chose among several forms. SiMe₃ took the place of H in half of the silanols. Here its cell has 64 O, 36 Si, 53 H, 17 C and N in all, on 1.63 nm², which makes 0.61 of the added species per nm². The groups are crowded, and this is one of several ways to place them.", "definition": "A binding energy is the energy that takes one electron out of that atom's core shell, with the other electrons relaxed and the nuclei held, as in the main line of an X-ray photoelectron spectrum (XPS). It counts from the clean face's vacuum level, with the substrate's own lines held where they are on the clean face, as spectra are aligned in practice. A measured spectrum counts from the sample's Fermi level, and so lies several eV lower, so it's the distances between the lines here, the substrate's included, that compare with one. A shift is this line less the other, so that a positive one is a higher binding energy. Its initial-state part is the change in the depth of the shell's Kohn–Sham level without a hole, and its final-state part is the rest, which is negative where the hole is better screened. Satellites, multiplets and vibrations are left out.", "method": "Plane-wave PAW DFT in VASP 6.6.1, in r²SCAN, HSE06 and PBEsol, all on that one structure, with a cutoff of 450 eV, real-space projectors, Gaussian smearing of 0.05 eV, the Γ point, and the Coulomb kernel cut off across the vacuum. The PAW files are O, Si_GW, H, C and N_GW. Each energy is the difference of two self-consistent total energies, with and without the hole (ΔSCF). The hole is spherical and has no spin, and the rest of the core is frozen. The runs have no spin. The electron leaves the slab. Our own classical correction turns the thin slab, with a hole in every cell, into a thick solid with one hole. It treats the hole as a charge in a layered dielectric (after Komsa and Pasquarello, Phys. Rev. Lett. 110, 095505, 2013), whose permittivity is the slab's own answer to a field in r²SCAN. With a hole the bands' fillings are held, with few or no empty bands, so VASP's warnings of too few bands and of their order are expected. The energy is minimised until a step gains under 3 meV, or for at most 16 steps (twice, if those still gain over 30), in PBEsol from the ground state's orbitals, and then in each other functional from the last one's. That aims at the state which grows out of the ground state, though where the hole pulls an empty level down, electrons can drift into it. Charges are Bader's, from critic2, and count the hole's own. They're only a rough guide to a shift, since a hole makes its atom's basin swell, and the border between two atoms of one element moves easily. So a species' gain of Bader electrons overstates what the hole draws from the slab, most of all where its atom is bonded to the surface. A bond here is a distance within about 0.4 Å of the sum of two covalent radii.", "scale": "The calculation gives only differences, so each functional is made to match one measured line of each element, which no shift depends on: N 1s at 405.52 eV in NH3 gas (as given by Jana and Herbert, 2023); C 1s at 290.84 eV in CH4 gas (as given by Wang and Chong, 2025); O 1s at 539.9 eV in H2O gas (as given by Ozaki et al., 2016); Si 2p3/2 at 107.1 eV in SiH4 gas (our estimate from the 107.3 eV that Ozaki et al., 2016 give for Si 2p, which we take for the doublet's centre).", "known_errors": "Our lab check was on OH, water and small molecules on oxides, half of them on TiO₂. r²SCAN missed 14 measured shifts between two lines of one element in one sample by 0.30 eV on average, or 11% of their mean size (HSE06 by 0.31 eV and PBEsol by 0.29 eV), and by 1.1 at most, and had the right sign in 14 of the 14 of 0.2 eV or more. It missed 4 distances between lines of unlike elements by 0.34 eV on average, or 0.16% (HSE06 by 0.26 eV and PBEsol by 0.53 eV), and by 0.5 at most. That met our own marks. It had no case like this one, with such a species on this sort of substrate, so these values' errors may be larger. On the molecules by which we chose the PAW files, r²SCAN's shifts differed on average from those of all-electron PySCF, whose whole core relaxes, by 0.04 eV for N (1%; 8 molecules; 0.02 eV in the final-state part alone), 0.05 eV for C (1%; 10 molecules; 0.03 eV in the final-state part alone), 0.03 eV for O (2%; 8 molecules; 0.05 eV in the final-state part alone) and 0.18 eV for Si (7%; 6 molecules; 0.11 eV in the final-state part alone). In tests on a few insulators and semiconductors, a line moved by 0.03 eV on average and 0.16 at most with the holes twice as far apart, at the same coverage (21 holes, in PBEsol); by 0.03 eV on average and 0.10 at most with a thicker slab (9 holes, in PBEsol); by 0.01 eV on average and 0.08 at most with a finer k-mesh (15 holes, in PBEsol); by 0.03 eV on average and 0.13 at most with a cutoff of 600 eV and exact projectors (9 holes, in r²SCAN). Between our thin slabs of one compound, the distance of the substrate's own lines from each other varies by up to about 0.4 eV (0.7 in SrTiO₃). No shift of a surface species from a free molecule was checked against measurements, and such a one also has the error of the face's vacuum level. The lines are for this coverage, and include the field of the species in the other cells. In three PBEsol tests outside metals, a quarter of the coverage moved a line by 0.14 to 0.37 eV, or 14 to 27% of the species' change to the vacuum level. A line also depends on its structure: bonds 0.02 Å shorter moved one molecule's Hf 4f by 0.22 eV.", "substrate": {"about": "Its own lines are of a hole on one atom near the clean slab's middle, which is only 7 Å under its outermost atoms, moved by their initial-state shifts to the mean of that element's atoms there.", "binding_energy_eV": {"Si 2p3/2": {"r²SCAN": 107.84, "HSE06": 107.87, "PBEsol": 107.58}, "O 1s": {"r²SCAN": 537.27, "HSE06": 537.23, "PBEsol": 537.22}}, "electronic_permittivity_in_the_slab's_middle_in_r²SCAN": 2.2, "change_of_the_vacuum_level_from_the_clean_face's_in_r²SCAN_eV": -0.54}, "lines": [{"line": "N 1s", "atom": "N1", "which_is": "N in pyridine (which has no bond to the surface), bonded to 2 C", "atoms_like_it_with_itself": 1, "bond_lengths_ang": {"C": [1.33, 1.33]}, "hydrogen_bonds": ["accepted from O, 1.64 Å from the H"], "height_over_the_clean_face's_outermost_heavy_atom_ang": -1.2, "binding_energy_eV": {"r²SCAN": 404.48, "HSE06": 404.53, "PBEsol": 404.55}, "shifts": [{"from": "free pyridine's N bonded to 2 C", "eV": {"r²SCAN": -0.1, "HSE06": -0.08, "PBEsol": -0.13}, "initial-state_part_in_r²SCAN_eV": 0.92, "final-state_part_in_r²SCAN_eV": -1.02}], "in_r²SCAN": {"bader_charge_without_and_with_the_hole_e": [-1.32, -1.18], "species'_gain_of_bader_electrons_with_the_hole": 0.12, "correction_for_the_hole's_images_already_included_eV": 2.24}}, {"line": "C 1s", "atom": "C2", "which_is": "C in pyridine (which has no bond to the surface), bonded to H, N and C", "atoms_like_it_with_itself": 2, "bond_lengths_ang": {"H": [1.08], "N": [1.33], "C": [1.39]}, "height_over_the_clean_face's_outermost_heavy_atom_ang": -1.3, "binding_energy_eV": {"r²SCAN": 290.91, "HSE06": 290.97, "PBEsol": 290.91}, "shifts": [{"from": "free pyridine's C bonded to H, N and C", "eV": {"r²SCAN": -0.42, "HSE06": -0.43, "PBEsol": -0.48}, "initial-state_part_in_r²SCAN_eV": 0.52, "final-state_part_in_r²SCAN_eV": -0.94}], "in_r²SCAN": {"bader_charge_without_and_with_the_hole_e": [0.6, -0.7], "species'_gain_of_bader_electrons_with_the_hole": 0.09, "range_of_the_like_atoms'_initial-state_shifts_from_this_one_eV": [0.0, 0.18], "correction_for_the_hole's_images_already_included_eV": 2.24}}, {"line": "C 1s", "atom": "C3", "which_is": "C in pyridine (which has no bond to the surface), bonded to H and 2 C", "atoms_like_it_with_itself": 3, "bond_lengths_ang": {"H": [1.08], "C": [1.39, 1.39]}, "height_over_the_clean_face's_outermost_heavy_atom_ang": 1.1, "binding_energy_eV": {"r²SCAN": 290.48, "HSE06": 290.51, "PBEsol": 290.53}, "shifts": [{"from": "free pyridine's C bonded to H and 2 C (the one at 290.70 eV in r²SCAN, 1.39 and 1.39 Å from its heavy neighbours)", "eV": {"r²SCAN": -0.23, "HSE06": -0.23, "PBEsol": -0.28}, "initial-state_part_in_r²SCAN_eV": 0.62, "final-state_part_in_r²SCAN_eV": -0.85}], "in_r²SCAN": {"bader_charge_without_and_with_the_hole_e": [0.17, -1.24], "species'_gain_of_bader_electrons_with_the_hole": 0.08, "range_of_the_like_atoms'_initial-state_shifts_from_this_one_eV": [-0.13, 0.25], "correction_for_the_hole's_images_already_included_eV": 2.31}}], "agreement_of_the_functionals": {"shifts_whose_sign_they_agree_on": 2, "shifts_whose_sign_they_disagree_on": 0, "other_shifts_within_0.1_eV_of_zero_in_one_or_more": 1, "their_mean_span": "0.05 eV, or 21% of the shifts' mean size"}, "clean_face's_top_atoms'_binding_energies_in_r²SCAN_eV": ["C bonded to 3 H and Si, 0.0 Å deep: 289.00", "C bonded to 3 H and Si, 0.8 Å deep: 288.84", "C bonded to 3 H and Si, 1.9 Å deep: 288.60"], "structure": {"about": "In Å, with z along the outward normal. The atoms with lines are numbered, and the rest of the species and the slab's nearest atoms follow.", "cell_ang": [[12.857, 0.0, 0.0], [-2.052, 12.692, 0.0], [0.0, 0.0, 24.0]], "atoms": ["N1 0.00 0.00 0.00", "C2 -1.15 0.67 -0.08", "C3 -0.40 -0.37 2.32", "C -1.60 0.32 2.24", "C 0.37 -0.51 1.18", "C -1.99 0.85 1.01", "H -2.23 0.44 3.11", "H -0.06 -0.80 3.26", "H 1.31 -1.05 1.19", "H -1.41 1.07 -1.05", "H -2.92 1.39 0.89", "H 0.88 -0.12 -1.37", "O -1.78 0.93 -3.51", "O -2.69 2.93 -2.15", "H 3.10 0.72 0.81", "O 1.45 -0.10 -2.20", "H -1.36 3.48 0.12", "H -1.08 -2.53 0.16", "H 7.40 0.43 0.50", "H 1.16 2.19 1.25", "H 7.61 1.79 -0.61", "H 7.20 2.09 1.08", "H -3.46 -1.66 1.07", "H 1.19 -3.98 1.32", "C 7.02 1.42 0.23", "Si -2.57 2.33 -3.66", "H -0.38 -2.78 -1.44", "H 4.42 -0.33 1.33", "C 4.14 0.71 1.13", "H -3.04 3.82 -2.04", "C -1.06 -3.21 -0.70", "Si -1.80 -0.59 -4.08", "O -2.72 -1.50 -3.12", "O 1.16 3.51 -1.56"]}, "run_times": ["the ground state of a slab in VASP, in PBEsol and then r²SCAN and then HSE06, with its answer to a field (171 atoms): 2,184 s on 16 vCPUs (AMD EPYC).", "a core hole of a slab in VASP, in PBEsol and then r²SCAN and then HSE06, 3 runs (171 atoms): 1,047 to 1,509 s each on 16 vCPUs (AMD EPYC, Intel Xeon)."]}